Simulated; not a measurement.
{"formula": "BaLa2O4", "space_group": "Fd-3m", "property": "refractive index and optical absorption", "method": {"name": "r²SCAN by independent particles, moved to HSE06's gap, without excitons, local fields, phonons or spin–orbit coupling", "program": "dft", "known_error": "In our tests on 54 crystals with direct gaps over 1.2 eV, it missed the refractive index measured below the gap by 3% on average, while Abbe numbers were about a quarter too high, and absorption near the edge was often only half the measured."}, "notes": ["r²SCAN misplaces the f levels of La, so the transitions from or to them are unreliable.", "The remaining notes are on the crystal's structure and ground state.", "The gap in r²SCAN is typically 20 to 30% too narrow, by our tests."], "caution": "The crystal's structure or ground state is in some doubt; see the notes after the results.", "structure": {"origin_choice": 2, "cell": {"a": 10.492}, "sites": [["Ba", "8a", 0.125, 0.125, 0.125], ["La", "16d", 0.5, 0.5, 0.5], ["O", "32e", 0.2679, 0.2679, 0.2679]], "relaxed_in": "r²SCAN", "starting_structure": "a calculated one from the Materials Project"}, "values": {"refractive_index_at_long_wavelengths": 1.9, "electronic_permittivity": 3.6, "refractive_index_at_589_nm": 1.94, "abbe_number": 33, "onset_of_direct_absorption_at_1_per_μm_eV": 5.04, "onset_above_band_gap_eV": 0.2, "onset_of_direct_absorption_at_10_per_μm_eV": 5.5, "direct_absorption_at_589_nm_per_μm": 0, "efficiency_of_an_ideal_solar_cell_0.5_μm_thick_by_direct_absorption_percent": 0.0}, "ground_state": {"method": "r²SCAN", "program": "dft", "energy_above_hull_meV_per_atom": 22, "magnetic_order": "none"}, "notes_on_the_results": {"notes": ["Every transition is moved up by 0.89 eV, which makes the least direct gap 4.84 eV, as in HSE06. That is also its band gap.", "The transition across r²SCAN's least direct gap, at Γ, is weak: its Kane energy 2|p|²/m is 0.93 eV, as a mean over polarisations. That is summed over the 3 transitions within about 0.03 eV of the lowest. The first transition at that point whose mean Kane energy is 1 eV or more lies 0.60 eV higher.", "Up to 12 eV, the mean ε₂, smoothed, has peaks of 5.0 at 7.2 eV and 4.8 at 9.9 eV.", "The onsets share the error of HSE06's gap. In our tests on crystals other than halides to which it gave 4 to 6 eV, HSE06 missed 14 measured band gaps by 0.4 eV on average, nearly always too narrow, and 28 edges of absorption by as much, either way.", "The remaining notes are on the crystal's structure and ground state.", "The crystal lies 22 meV per atom above another structure of this formula, one from the Materials Project in space group Pnma."]}, "run_times": {"this_property": ["HSE06 single point with band energies (14 atoms, 16 k-points, bands at 1 k-point): 14 s on 16 vCPUs (AMD EPYC).", "r²SCAN single point with independent-particle optics, 2 runs (14 atoms, 4×4×4 k-mesh): 10 s (1 k-point for the optics, 88 empty bands) and 1.9 min (114 empty bands) on 4 vCPUs (AMD EPYC).", "Together these used 12 vCPU-minutes."]}}